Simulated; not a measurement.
{"material": "YNiGa4", "space_group": "Cmcm (63)", "method": "Plane-wave PAW DFT in our DFT code, on a perfect, fully ordered crystal, which may really be disordered, or stable only at another pressure or temperature. The main method, r²SCAN, relaxed it at 0 K within its space group, and searched its primitive cell for a lower electronic or magnetic state. Its Fermi surface is in r²SCAN, PBEsol, LAK (the meta-GGA of Lebeda, Aschebrock and Kümmel), HSE06 and r²SCAN with spin–orbit coupling, all from that structure and any moments, with no further search. Spin–orbit coupling is left out unless it's named. The interpolated bands were cut into sheets at a row of energies, for a thermal mean at 295 K, and Chambers's formula was summed over the electrons' semiclassical orbits on them, without magnetic breakdown. Except in any section on phonons, the scattering isn't calculated. Every state is assumed to have either the same mean free path λ or the same relaxation time, whose size then cancels from the weak-field Hall coefficient. In r²SCAN, PBEsol and r²SCAN with spin–orbit coupling the sheets are the program's coarser ones, since the run with the usual ones failed. The Hall tensors for assumed scattering in r²SCAN, PBEsol and r²SCAN with spin–orbit coupling, at 295 K, and any bands' parts of them, come instead from further runs, in which our own code summed the weak-field limit of Chambers's formula over the sheets' triangles, with no orbits. Those sheets were cut at the usual accuracy.", "definitions": "The Hall tensor R is that of E = (R B) × J, and is negative for electrons. Its mean is a third of its trace. The Hall density is 1/|eR|, from that mean, and counts the carriers only for a single round pocket. ρλ is the resistivity times an equal path, and its mean is that of the mean conductivity. The Hall mobility is the size of the mean R over the mean resistivity, so in an anisotropic metal it mixes directions. It's left out where the anisotropy is extreme, or puts it above the mobility for every choice of axes. The ballistic conductance is per area of the named plane. x lies along a, y in the plane of a and b, and z at right angles to both.", "tests": "Our tests, as shares of a Hall tensor's largest component (or of 0.5e-10 m³/C, if that is more), for assumed scattering: in the main method, finer meshes and sheets moved about 4,000 metals' tensors at 0 K by a median 0.3%, about one in 100 by over 10%, and the worst by 56%. Our own sum over the triangles stands in for the orbits where the usual sheets failed, where ρλ differs over tenfold between directions, or where the tensors at 0 and 295 K lie very far apart. In PBEsol, VASP with BoltzTraP2 repeated 131 cells of up to 8 atoms within a median 2.5% for equal paths and 5% for equal times, though a tenth were over about 20% off, and the worst 73%. The finer settings moved the mean transverse magnetoresistance at 100 T nm by a median 0.3% of itself and up to 20%, where it's over 0.001%. HSE06's k-mesh is twice as coarse as the others', and neither it nor the phonons' meshes were tested.", "lab_check": "Our Hall coefficients missed their lab check, which was fixed beforehand for equal paths. In 15 nonmagnetic compounds at room temperature, two of them silicides and none an aluminide, the main method's differed from the measured ones by a median 59%, with one sign wrong, and 5 of 14 elements' signs were wrong too. For equal times the compounds' differed by 57%, with no sign wrong. With the phonons' own scattering they differed by 39%, with no sign wrong, in the 14 that gave a value. Most of the measurements are of films or were read off figures, and three doubtful ones were left out. Other studies of three of our worst misses, which we looked for only afterwards, differ from those used by up to tenfold and lie nearer to ours, so these figures may overstate our errors up to twofold.", "doubts": ["Some of these results are doubtful; see the notes after them."], "with_the_phonons'_scattering": "Its phonons weren't calculated, so its stability is unchecked too.", "Hall_coefficient_at_295_K_for_assumed_scattering_1e-10_m3_C": {"r²SCAN": {"equal_mean_free_paths": {"field along a": 0.156, "field along b": 2.81, "field along c": 3.35, "mean": 2.11}, "equal_relaxation_times": {"field along a": 1.67, "field along b": 2.15, "field along c": 2.29, "mean": 2.04}}, "PBEsol": {"equal_mean_free_paths": {"field along a": 0.361, "field along b": 2.94, "field along c": 2.92, "mean": 2.07}, "equal_relaxation_times": {"field along a": 2.09, "field along b": 2.32, "field along c": 2.12, "mean": 2.18}}, "LAK": {"equal_mean_free_paths": {"field along a": 1.07, "field along b": 2.61, "field along c": 3.62, "mean": 2.43}, "equal_relaxation_times": {"field along a": 1.98, "field along b": 2.0, "field along c": 2.46, "mean": 2.15}}, "HSE06": {"equal_mean_free_paths": {"field along a": 1.37, "field along b": 2.82, "field along c": 3.46, "mean": 2.55}, "equal_relaxation_times": {"field along a": 1.97, "field along b": 1.95, "field along c": 2.13, "mean": 2.02}}, "r²SCAN with spin–orbit coupling": {"equal_mean_free_paths": {"field along a": 0.002, "field along b": 2.81, "field along c": 3.35, "mean": 2.05}, "equal_relaxation_times": {"field along a": 1.44, "field along b": 2.09, "field along c": 2.27, "mean": 1.93}}}, "its_mean_for_equal_paths": {"sign": "All 5 methods with a value have it positive, though they share that assumption.", "range_across_methods_1e-10_m3_C": 0.5, "as_percent_of_their_mean_size": 22.0}, "from_that_mean": {"r²SCAN": {"sign": "as of holes", "Hall_density_1e22_per_cm3": 2.96, "Hall_density_per_atom": 0.498, "Hall_mobility_for_each_nm_of_path_cm2_V_s": 1.31}, "PBEsol": {"sign": "as of holes", "Hall_density_1e22_per_cm3": 3.01, "Hall_density_per_atom": 0.506, "Hall_mobility_for_each_nm_of_path_cm2_V_s": 1.3}, "LAK": {"sign": "as of holes", "Hall_density_1e22_per_cm3": 2.57, "Hall_density_per_atom": 0.431, "Hall_mobility_for_each_nm_of_path_cm2_V_s": 1.52}, "HSE06": {"sign": "as of holes", "Hall_density_1e22_per_cm3": 2.45, "Hall_density_per_atom": 0.411, "Hall_mobility_for_each_nm_of_path_cm2_V_s": 1.57}, "r²SCAN with spin–orbit coupling": {"sign": "as of holes", "Hall_density_1e22_per_cm3": 3.04, "Hall_density_per_atom": 0.512, "Hall_mobility_for_each_nm_of_path_cm2_V_s": 1.27}}, "by_band_in_r²SCAN_for_equal_paths": {"about": "The bands near the Fermi level, upwards in energy, but for those with next to no part. Two that a screw axis sticks together on a face of the zone count as one.", "bands": [{"percent_of_the_conductivity": 26.5, "part_of_the_mean_Hall_coefficient_1e-10_m3_C": 4.14}, {"percent_of_the_conductivity": 73.5, "part_of_the_mean_Hall_coefficient_1e-10_m3_C": -2.03}]}, "magnetoresistance": {"about": "The rise of the resistivity in a field, in % and to no finer than 0.001, for equal paths. It depends only on the field times the path. A mean is over fields and currents along x, y and z. These values have no lab check.", "transverse_mean": {"r²SCAN": {"100 T nm": 2.6, "1000 T nm": 52.0}, "PBEsol": {"100 T nm": 2.7, "1000 T nm": 54.0}, "LAK": {"100 T nm": 2.5, "1000 T nm": 50.0}, "HSE06": {"100 T nm": 2.5, "1000 T nm": 51.0}, "r²SCAN with spin–orbit coupling": {"100 T nm": 3.1, "1000 T nm": 58.0}}, "longitudinal_mean": {"r²SCAN": {"100 T nm": 1.3, "1000 T nm": 20.0}, "PBEsol": {"100 T nm": 1.4, "1000 T nm": 21.0}, "LAK": {"100 T nm": 1.3, "1000 T nm": 20.0}, "HSE06": {"100 T nm": 1.3, "1000 T nm": 20.0}, "r²SCAN with spin–orbit coupling": {"100 T nm": 1.2, "1000 T nm": 18.0}}, "in_r²SCAN_at_100_T_nm": {"field along x": {"current along x": 0.87, "current along y": 3.2, "current along z": 2.2}, "field along y": {"current along x": 2.4, "current along y": 1.8, "current along z": 2.1}, "field along z": {"current along x": 2.1, "current along y": 3.4, "current along z": 1.2}}}, "Fermi_surface": {"r²SCAN": {"rho_lambda_1e-16_ohm_m2": {"along a": 13.1, "along b": 25.1, "along c": 14.2, "mean": 16.0}, "mean_speed_1e5_m_s": 7.51, "ballistic_conductance_1e15_S_m2": {"(001)": 0.515, "(100)": 0.537, "(010)": 0.363, "(110)": 0.526, "(101)": 0.523, "(011)": 0.488, "(111)": 0.516}}, "PBEsol": {"rho_lambda_1e-16_ohm_m2": {"along a": 13.2, "along b": 24.2, "along c": 14.1, "mean": 15.9}, "mean_speed_1e5_m_s": 6.99, "ballistic_conductance_1e15_S_m2": {"(001)": 0.518, "(100)": 0.535, "(010)": 0.371, "(110)": 0.524, "(101)": 0.523, "(011)": 0.492, "(111)": 0.516}}, "LAK": {"rho_lambda_1e-16_ohm_m2": {"along a": 12.8, "along b": 26.6, "along c": 13.9, "mean": 16.0}, "mean_speed_1e5_m_s": 7.58, "ballistic_conductance_1e15_S_m2": {"(001)": 0.519, "(100)": 0.544, "(010)": 0.352, "(110)": 0.531, "(101)": 0.53, "(011)": 0.491, "(111)": 0.523}}, "HSE06": {"rho_lambda_1e-16_ohm_m2": {"along a": 12.9, "along b": 25.6, "along c": 14.7, "mean": 16.3}, "mean_speed_1e5_m_s": 8.58, "ballistic_conductance_1e15_S_m2": {"(001)": 0.501, "(100)": 0.538, "(010)": 0.357, "(110)": 0.526, "(101)": 0.52, "(011)": 0.476, "(111)": 0.512}}, "r²SCAN with spin–orbit coupling": {"rho_lambda_1e-16_ohm_m2": {"along a": 13.1, "along b": 25.2, "along c": 14.3, "mean": 16.1}, "mean_speed_1e5_m_s": 7.47, "ballistic_conductance_1e15_S_m2": {"(001)": 0.511, "(100)": 0.536, "(010)": 0.361, "(110)": 0.524, "(101)": 0.52, "(011)": 0.484, "(111)": 0.513}}}, "at_0_K": {"Hall_coefficient_1e-10_m3_C": {"r²SCAN": {"equal_mean_free_paths": {"field along a": -3.82, "field along b": 2.61, "field along c": 2.95, "mean": 0.578}, "equal_relaxation_times": {"field along a": 0.772, "field along b": 2.28, "field along c": 2.52, "mean": 1.86}}}, "largest_change_of_a_component_with_finer_meshes_and_sheets_in_r²SCAN": {"equal_mean_free_paths": {"1e-10_m3_C": 0.014, "percent_of_the_largest_component": 0.4}, "equal_relaxation_times": {"1e-10_m3_C": 0.009, "percent_of_the_largest_component": 0.4}}}, "copper_calculated_likewise": {"Hall_coefficient_at_295_K_1e-10_m3_C": {"with_the_phonons'_scattering": {"r²SCAN": -0.399, "PBEsol": -0.389, "RPBE": -0.477}, "equal_mean_free_paths": {"r²SCAN": -0.357, "PBEsol": -0.358, "LAK": -0.35, "HSE06": -0.375}, "equal_relaxation_times": {"r²SCAN": -0.452, "PBEsol": -0.453, "LAK": -0.444, "HSE06": -0.472}}, "transverse_magnetoresistance_at_100_T_nm_percent": {"r²SCAN": 0.027, "PBEsol": 0.027, "LAK": 0.027, "HSE06": 0.028}}, "structure_in_r²SCAN": {"conventional_cell": {"lengths_A": [4.0636, 15.1921, 6.5351], "angles_deg": [90.0, 90.0, 90.0]}, "primitive_vectors_A": [[2.0318, -7.596, 0.0], [2.0318, 7.596, 0.0], [0.0, 0.0, 6.5351]], "fractional_sites": [["Y", 0.6183, 0.3817, 0.25], ["Y", 0.3817, 0.6183, 0.75], ["Ni", 0.2759, 0.7241, 0.25], ["Ni", 0.7241, 0.2759, 0.75], ["Ga", 0.0, 0.0, 0.0], ["Ga", 0.0, 0.0, 0.5], ["Ga", 0.4281, 0.5719, 0.25], ["Ga", 0.5719, 0.4281, 0.75], ["Ga", 0.8133, 0.1867, 0.0522], ["Ga", 0.1867, 0.8133, 0.5522], ["Ga", 0.8133, 0.1867, 0.4478], ["Ga", 0.1867, 0.8133, 0.9478]]}, "notes_on_the_results": {"doubts": ["In HSE06 the program warned of a possible lower state, with a gap or unpaired spins, though true metals can get that warning too. None was searched for."]}, "run_times": ["r²SCAN relaxation of the crystal, with a search for lower electronic states, in our DFT code (12 atoms): 243 s on 32 vCPUs (AMD EPYC).", "r²SCAN Fermi sheets at 295 K, with their orbits in a magnetic field, in our DFT code, in which at least one calculation stopped for want of memory: 160 s on 16 vCPUs (Intel Xeon).", "r²SCAN Fermi sheets at 295 K, with their orbits in a magnetic field, in our DFT code (12 atoms): 139 s on 16 vCPUs (Intel Xeon).", "r²SCAN Fermi sheets at 0 K, with their orbits in a magnetic field, in our DFT code, 2 runs (12 atoms): 64 to 357 s each on 16 vCPUs (AMD EPYC 9755, Intel Xeon).", "PBEsol Fermi sheets at 295 K, with their orbits in a magnetic field, in our DFT code, in which at least one calculation stopped for want of memory: 137 s on 16 vCPUs (AMD EPYC 9755).", "PBEsol Fermi sheets at 295 K, with their orbits in a magnetic field, in our DFT code (12 atoms): 27 s on 16 vCPUs (AMD EPYC 9R45).", "LAK Fermi sheets at 295 K, with their orbits in a magnetic field, in our DFT code (12 atoms): 386 s on 16 vCPUs (Intel Xeon).", "HSE06 Fermi sheets at 295 K, with their orbits in a magnetic field, in our DFT code (12 atoms): 431 s on 16 vCPUs (Intel Xeon).", "r²SCAN with spin–orbit coupling Fermi sheets at 295 K, with their orbits in a magnetic field, in our DFT code, in which at least one calculation stopped for want of memory: 912 s on 16 vCPUs (Intel Xeon).", "r²SCAN with spin–orbit coupling Fermi sheets at 295 K, with their orbits in a magnetic field, in our DFT code (12 atoms): 434 s on 16 vCPUs (Intel Xeon).", "r²SCAN Fermi sheets at 295 K, for the sum over their triangles, in our DFT code (12 atoms): 684 s on 16 vCPUs (Intel Xeon).", "PBEsol Fermi sheets at 295 K, for the sum over their triangles, in our DFT code (12 atoms): 660 s on 16 vCPUs (Intel Xeon).", "r²SCAN with spin–orbit coupling Fermi sheets at 295 K, for the sum over their triangles, in our DFT code, in which at least one calculation stopped for want of memory (12 atoms): 261 s on 16 vCPUs (AMD EPYC).", "r²SCAN with spin–orbit coupling Fermi sheets at 295 K, for the sum over their triangles, in our DFT code (12 atoms): 3,455 s on 32 vCPUs (Intel Xeon)."]}